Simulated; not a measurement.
{"formula": "La2Ir4SnAs3", "space_group": "P-4m2", "property": "Mössbauer parameters", "of": {"nucleus": "193Ir"}, "method": {"name": "r²SCAN", "program": "dft", "known_error": "These runs use's own PAW data, which differ from the ground state's."}, "notes": ["Spin–orbit coupling is left out, which can move the gradients at and beside Ir and Sn. In our tests it moved some heavy elements' by next to nothing, and Bi's in Bi₂Se₃ by over half."], "values": {"sites": {"Ir1": {"isomer_shift_mm_per_s": -1.13, "quadrupole_splitting_mm_per_s": -2.43, "Vzz_1e21_V_per_m2": -15.8, "asymmetry": 0, "Vzz_axis": "along c"}, "Ir2": {"isomer_shift_mm_per_s": -1.15, "quadrupole_splitting_mm_per_s": -2.22, "Vzz_1e21_V_per_m2": -14.4, "asymmetry": 0, "Vzz_axis": "along c"}, "Ir3": {"isomer_shift_mm_per_s": 0.01, "quadrupole_splitting_mm_per_s": -1.47, "Vzz_1e21_V_per_m2": -9.1, "asymmetry": 0.54, "Vzz_axis": "along c (towards a neighbouring As)"}}, "mean_isomer_shift_mm_per_s": -0.56}, "structure": {"cell": {"a": 4.257, "c": 10.682}, "sites": [["La", "2g", 0, 0.5, 0.2418], ["Ir", "1a", 0, 0, 0], ["Ir", "1b", 0.5, 0.5, 0], ["Ir", "2g", 0, 0.5, 0.6421], ["Sn", "1c", 0.5, 0.5, 0.5], ["As", "1d", 0, 0, 0.5], ["As", "2g", 0, 0.5, 0.8681]], "relaxed_in": "r²SCAN", "starting_structure": "a calculated one from the Alexandria database"}, "ground_state": {"method": "r²SCAN", "program": "dft", "energy_above_hull_meV_per_atom": 77, "magnetic_order": "none"}, "notes_on_the_results": {"notes": ["The parameters are for atoms at rest. Velocities are for the γ ray of 73 keV. The splitting has the sign of eQVzz, for the ground level's tabulated quadrupole moment Q of +751 mb (Stone, IAEA, INDC(NDS)-0833, 2021). A site's number counts its element's sites in the structure's order.", "By Löwdin's projections in the DFT code, Ir1's d orbitals hold 8.07 electrons, and dxy + dx²−y² − (dxz + dyz)/2 − dz² is −0.18, with z along the axis of Vzz; Ir2's d orbitals hold 8.07 electrons, and dxy + dx²−y² − (dxz + dyz)/2 − dz² is −0.18, with z along the axis of Vzz; Ir3's d orbitals hold 8.19 electrons, and dxy + dx²−y² − (dxz + dyz)/2 − dz² is +0.01, with z along the axis of Vzz. These counts move charge from anions to cations, so they compare only between sites with like neighbours, and to about 0.03 electron. A positive imbalance makes Vzz more positive, but uneven p orbitals, which aren't counted, often outweigh it.", "The isomer shift is against Ir metal, from the density at the nucleus by a straight line that is fitted to the measured shifts of 7 sites. So few sites make the known error itself unsure, and five of them are complex ions, which we calculated in salts of our own choice."]}, "run_times": {"this_property": ["r²SCAN single point with electric field gradients (10 atoms, 1,960 k-points): 3.0 min on 4 vCPUs (Intel Xeon).", "r²SCAN single point with electric field gradients on a coarser k-mesh as a check (10 atoms, 968 k-points): 69 s on 4 vCPUs (Intel Xeon).", "r²SCAN single point (10 atoms, 432 k-points): 40 s on 4 vCPUs (AMD EPYC).", "Together these used 19 vCPU-minutes."]}}